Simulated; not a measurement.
{"formula": "NaBa3Gd3Si6O20", "space_group": "Ama2", "property": "electric field gradients and quadrupole couplings", "method": {"name": "r²SCAN", "program": "dft", "known_error": "In our tests on 74 crystals, none a known magnet or with a U, 83 quadrupole couplings lay typically 10% from the measured ones, but small ones can be far off, and in four salts with nearly degenerate d orbitals Fe's Mössbauer splittings were mostly 1.6 to 3 times too large."}, "notes": ["The gradients are for atoms at rest. Vzz is the tensor's principal value of largest size. A coupling is the size of eQVzz/h, for the isotope's tabulated quadrupole moment Q (Stone, IAEA, INDC(NDS)-0833, 2021). A site's number counts its element's sites in the structure's order.", "Spin–orbit coupling is left out, which can move the gradients at and beside Gd. In our tests it moved some heavy elements' by next to nothing, and Bi's in Bi₂Se₃ by over half.", "The gradient at Gd1 and Gd2 is less sure than the known error says: in our tests on three metals, Gd's was 0.4 to 1.6 times the measured one.", "The gradients are those of the magnetic state, whose order, uneven filling of the orbitals or slight distortion can give a site a gradient or an asymmetry that the structure's symmetry forbids. Where it makes a site's atoms differ, the largest is given. An NQR line leaves out the hyperfine field of that order, which would split it.", "The remaining notes are on the crystal's structure and ground state.", "The gap in r²SCAN is typically 20 to 30% too narrow, by our tests.", "r²SCAN can choose the wrong magnetic order, or give one to a crystal that really has none."], "caution": "Some of these results are doubtful; see the notes after them.", "structure": {"cell": {"a": 14.76, "b": 23.902, "c": 5.546}, "sites": [["Na", "4b", 0.25, 0.1116, 0], ["Ba", "4b", 0.25, 0.4185, 0.0719], ["Ba", "8c", 0.1135, 0.2565, 0.0719], ["Gd", "4a", 0, 0, 0.6474], ["Gd", "8c", 0.0311, 0.3899, 0.6462], ["Si", "4b", 0.25, 0.189, 0.5502], ["Si", "4b", 0.25, 0.3198, 0.6028], ["Si", "8c", 0.057, 0.1506, 0.6069], ["Si", "8c", 0.1397, 0.4999, 0.5828], ["O", "4b", 0.25, 0.0137, 0.0848], ["O", "4b", 0.25, 0.1894, 0.2647], ["O", "4b", 0.25, 0.2513, 0.6787], ["O", "4b", 0.25, 0.3229, 0.3136], ["O", "8c", 0.001, 0.1718, 0.8401], ["O", "8c", 0.0319, 0.1889, 0.3744], ["O", "8c", 0.0336, 0.0882, 0.517], ["O", "8c", 0.0858, 0.0549, -0.0032], ["O", "8c", 0.1085, 0.4738, 0.8393], ["O", "8c", 0.1163, 0.4516, 0.3823], ["O", "8c", 0.162, 0.3452, 0.7413], ["O", "8c", 0.165, 0.157, 0.6803]], "relaxed_in": "r²SCAN", "starting_structure": "a calculated one from the Materials Project"}, "values": {"sites": {"Na": {"Vzz_1e21_V_per_m2": -0.74, "asymmetry": 0.51, "Vzz_axis": "along b", "isotope": "23Na", "quadrupole_coupling_size_MHz": 1.86, "highest_NQR_line_MHz": 0.969}, "Ba1": {"Vzz_1e21_V_per_m2": 3.69, "asymmetry": 0.86, "isotope": "137Ba", "quadrupole_coupling_size_MHz": 21.0, "highest_NQR_line_MHz": 11.7}, "Ba2": {"Vzz_1e21_V_per_m2": 10.8, "asymmetry": 0.45, "isotope": "137Ba", "quadrupole_coupling_size_MHz": 61.7, "highest_NQR_line_MHz": 31.9}, "Gd1": {"Vzz_1e21_V_per_m2": -19.9, "asymmetry": 0.12, "isotope": "155Gd", "quadrupole_coupling_size_MHz": 612, "highest_NQR_line_MHz": 307}, "Gd2": {"Vzz_1e21_V_per_m2": -9.44, "asymmetry": 0.99, "isotope": "155Gd", "quadrupole_coupling_size_MHz": 290, "highest_NQR_line_MHz": 167}, "Si1": {"Vzz_1e21_V_per_m2": -3.63, "asymmetry": 0.15}, "Si2": {"Vzz_1e21_V_per_m2": 4.11, "asymmetry": 0.73}, "Si3": {"Vzz_1e21_V_per_m2": -2.05, "asymmetry": 0.98}, "Si4": {"Vzz_1e21_V_per_m2": -2.45, "asymmetry": 0.92}, "O1": {"Vzz_1e21_V_per_m2": 8.71, "asymmetry": 0.15, "isotope": "17O", "quadrupole_coupling_size_MHz": 5.39, "highest_NQR_line_MHz": 1.61}, "O2": {"Vzz_1e21_V_per_m2": 4.5, "asymmetry": 0.07, "isotope": "17O", "quadrupole_coupling_size_MHz": 2.79, "highest_NQR_line_MHz": 0.835}, "O3": {"Vzz_1e21_V_per_m2": 7.24, "asymmetry": 0.29, "isotope": "17O", "quadrupole_coupling_size_MHz": 4.48, "highest_NQR_line_MHz": 1.32}, "O4": {"Vzz_1e21_V_per_m2": 4.35, "asymmetry": 0.16, "isotope": "17O", "quadrupole_coupling_size_MHz": 2.69, "highest_NQR_line_MHz": 0.804}, "O5": {"Vzz_1e21_V_per_m2": 3.54, "asymmetry": 0.25, "isotope": "17O", "quadrupole_coupling_size_MHz": 2.19, "highest_NQR_line_MHz": 0.65}, "O6": {"Vzz_1e21_V_per_m2": 3.24, "asymmetry": 0.29, "isotope": "17O", "quadrupole_coupling_size_MHz": 2.01, "highest_NQR_line_MHz": 0.593}, "O7": {"Vzz_1e21_V_per_m2": 3.99, "asymmetry": 0.04, "isotope": "17O", "quadrupole_coupling_size_MHz": 2.47, "highest_NQR_line_MHz": 0.741}, "O8": {"Vzz_1e21_V_per_m2": 3.64, "asymmetry": 0.68, "isotope": "17O", "quadrupole_coupling_size_MHz": 2.26, "highest_NQR_line_MHz": 0.629}, "O9": {"Vzz_1e21_V_per_m2": 3.57, "asymmetry": 0.05, "isotope": "17O", "quadrupole_coupling_size_MHz": 2.21, "highest_NQR_line_MHz": 0.663}, "O10": {"Vzz_1e21_V_per_m2": 3.39, "asymmetry": 0.0, "isotope": "17O", "quadrupole_coupling_size_MHz": 2.1, "highest_NQR_line_MHz": 0.629}, "O11": {"Vzz_1e21_V_per_m2": 4.27, "asymmetry": 0.2, "isotope": "17O", "quadrupole_coupling_size_MHz": 2.65, "highest_NQR_line_MHz": 0.788}, "O12": {"Vzz_1e21_V_per_m2": 6.98, "asymmetry": 0.47, "isotope": "17O", "quadrupole_coupling_size_MHz": 4.32, "highest_NQR_line_MHz": 1.25}}}, "ground_state": {"method": "r²SCAN", "program": "dft", "energy_above_hull_meV_per_atom": 0, "magnetic_order": "antiferromagnetic", "kind_of_order_is_decided_in_this_method": false}, "notes_on_the_results": {"notes": ["Where the asymmetry is near 1, Vzz's sign and axis say little.", "The remaining notes are on the crystal's structure and ground state.", "The magnetic order is undecided, since the lowest states are too close to rank with confidence."]}, "run_times": {"this_property": ["r²SCAN single point with electric field gradients (66 atoms, 40 k-points, spin-polarised): 4.9 min on 16 vCPUs (AMD EPYC)."]}}